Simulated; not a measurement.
{"material": "amorphous SiO₂/largely crystalline HfO₂ with an oxide layer of 50% B and 50% V", "family": "dipole layers between amorphous silica and largely crystalline hafnia", "design": {"dopant": "B", "codopant": "V", "share": 50}, "added_cations_1e14_per_cm2": {"B": 3.63, "V": 3.63}, "method": "Learned potentials made this structure. NEP89 quenched the two films, and PET-MAD relaxed them, and then, with every mass set to 25 u, melted the middle of the stack at 5000 K, held it at 3200 K for 4.5 ps, cooled it to 1400 K in 9 ps and then to 100 K, and relaxed it. r²SCAN at 500 eV (PAW, Γ point, dipole correction) then relaxed it for up to 12 steps, towards 0.12 eV/Å. Atoms tagged 0 stayed where the potentials put them, and those tagged 2 moved as one body. The undoped stacks' and crystalline oxides' values were calculated beforehand in the DFT code, with the same PAW files. A threshold shift is the vacuum step of a blank, which is the same stack with a layer of HfO₂, less this stack's.", "check_against_measurements": "This method missed its check: for six elements, differences between mean shifts were 0.32 V off, where 0.25 was allowed and predicting no change gives 0.44. That supports a large change's direction, and not its size. The other quantities are unchecked. No measured shift was compared for B. No measured shift was compared for V.", "limits": "There is no silicon channel, gate metal or fixed charge, and the layer was put at the interface by hand. The potentials have no explicit long-range electrostatics. PET-MAD's energies favour large dipoles more than r²SCAN's do, so it probably exaggerates differences between layers. The slab's free faces can set its gap. The melt's height is fixed by an assumed volume for each oxide, which the added thickness mostly repeats.", "note": "This is one small glass. Its step scatters from glass to glass by 0.6 to 1.2 V, depending on the layer, so only the mean of many is a prediction. A state's shares are as the DFT code divides it among the atoms, and another division would give other shares.", "zero_of_the_shifts": "The blank only adds HfO₂ to HfO₂, which should shift nothing, yet its vacuum step lies 0.26 ± 0.05 V from that of the stack with no layer, for an unknown cause. So the zero of these shifts is unsure by about that much, and those from the blank were mostly more negative than the measured ones. This layer's mean shift is negative from the blank and positive from the stack with no layer, so the calculation doesn't show which way it moves a threshold.", "threshold_shift_of_all_cells_V": {"mean": -0.164, "standard_error": 0.074, "cells": 119, "mean_from_the_stack_with_no_layer": 0.111}, "r2SCAN": {"vacuum_step_hafnia_less_silica_eV": -1.209, "slab_gap_eV": 1.705, "highest_filled_state_shares": {"O": 0.95, "Si": 0.0, "Hf": 0.05, "V": 0.0, "B": 0.0}, "lowest_empty_state_shares": {"O": 0.27, "Si": 0.0, "Hf": 0.05, "V": 0.68, "B": 0.0}, "threshold_shift_V": -0.431, "largest_force_left_eV_per_angstrom": 0.104, "dopants": {"B": {"effective_coordination_number": 2.96, "oxygen_bond_angstrom": 1.378, "share_of_its_oxygens_on_Si": 0.0, "share_of_its_oxygens_on_Hf": 0.75}, "V": {"effective_coordination_number": 3.86, "oxygen_bond_angstrom": 1.732, "share_of_its_oxygens_on_Si": 0.0, "share_of_its_oxygens_on_Hf": 0.76}}, "Si_O_Si_bridges": 46, "oxygens_on_one_Si": 4, "O_O_bonds": 0}, "HSE06_on_that_structure": {"vacuum_step_hafnia_less_silica_eV": -1.245, "slab_gap_eV": 2.805}, "structure_from_the_learned_potentials": {"cell_angstrom": [10.5, 10.5, 29.0], "elements": "O O Si O Si O Si O O O O Si O Si O O Si O O O O O O Si O O O O Si O O O Si Si Si O O Si O O Si O Si O O Si Si O O Si O Si Si O Si Si O O O O O O O O O O O Si O O Si Si O O Hf Hf O O O Hf Hf O O O O Hf Hf O Hf O Hf Hf O O O O O O O Hf Hf O O O O O O O O O Hf Hf O O O Hf Hf O O Hf O Hf O O O O Hf O Hf Hf O Hf Hf O O O O O Hf O Hf O O O O O O V O B V O B B O O O O V O B O O V O O O O", "tags": "000011001110110101010000001100001000010110110011101011110100011001001010111221221112122122212111212211112111122112121222212221112221122212121221111111111111111111111111", "positions_angstrom": [[2.664, 7.051, 7.289], [5.564, 3.476, 7.761], [6.219, 0.589, 6.791], [2.446, 10.055, 8.701], [3.992, 4.208, 11.604], [6.057, 0.311, 10.19], [6.163, 3.412, 6.26], [1.375, 8.033, 5.257], [7.024, 10.19, 12.607], [6.608, 6.529, 9.85], [9.952, 8.378, 11.563], [8.824, 4.387, 7.078], [4.742, 5.687, 11.64], [7.275, 0.891, 13.704], [7.292, 1.156, 7.903], [0.341, 5.689, 11.152], [5.41, 6.345, 5.767], [4.05, 7.149, 9.611], [6.736, 7.254, 5.458], [8.38, 9.95, 9.97], [0.376, 8.959, 7.508], [8.032, 5.595, 7.758], [9.531, 3.603, 8.319], [0.558, 3.048, 8.341], [3.46, 4.846, 8.339], [6.916, 9.828, 6.056], [2.051, 5.64, 18.588], [7.253, 0.543, 19.607], [0.179, 8.973, 5.91], [4.008, 6.889, 5.073], [3.392, 2.081, 8.361], [5.607, 4.732, 5.443], [0.856, 4.141, 11.181], [7.649, 8.38, 6.248], [3.836, 6.4, 8.216], [9.908, 4.815, 5.938], [5.872, 1.86, 5.794], [9.689, 9.875, 10.946], [5.21, 6.528, 7.365], [0.37, 10.219, 9.92], [9.021, 2.09, 11.755], [7.77, 8.082, 7.859], [5.259, 6.92, 10.683], [1.179, 7.77, 9.695], [9.162, 8.438, 5.611], [3.307, 0.58, 7.739], [7.83, 6.783, 8.816], [9.723, 0.602, 12.041], [10.149, 3.264, 11.901], [0.934, 4.253, 5.832], [2.358, 4.286, 11.764], [4.21, 3.451, 8.625], [7.486, 0.756, 9.524], [4.436, 0.105, 12.197], [1.116, 9.206, 8.917], [5.764, 9.952, 11.569], [0.987, 2.714, 5.211], [4.483, 3.491, 10.225], [1.383, 4.032, 7.362], [1.86, 5.415, 5.199], [4.829, 0.07, 7.487], [1.099, 3.263, 9.824], [8.255, 1.992, 10.305], [2.594, 0.757, 6.284], [7.766, 3.491, 6.279], [1.934, 3.581, 16.779], [0.278, 0.039, 5.403], [2.464, 6.873, 5.669], [5.55, 8.345, 11.394], [0.528, 1.597, 7.592], [10.451, 7.143, 10.57], [1.073, 1.298, 6.062], [0.101, 0.422, 16.691], [1.462, 1.752, 18.716], [9.07, 9.478, 16.202], [2.409, 8.721, 23.507], [0.939, 8.724, 22.113], [5.854, 1.199, 14.401], [8.91, 8.732, 21.906], [2.411, 1.719, 23.506], [5.98, 0.6, 18.105], [1.564, 8.289, 19.385], [4.73, 0.052, 19.808], [1.264, 10.473, 23.927], [10.077, 0.189, 20.098], [2.41, 5.217, 23.504], [10.327, 3.471, 22.391], [10.107, 3.537, 20.23], [7.664, 5.223, 23.491], [3.708, 6.97, 23.876], [5.073, 6.972, 22.401], [8.777, 1.678, 19.852], [3.707, 10.47, 23.881], [5.103, 3.028, 20.23], [4.655, 7.266, 20.03], [1.967, 1.116, 13.196], [8.91, 1.722, 21.908], [3.144, 9.063, 15.509], [0.942, 5.22, 22.108], [5.071, 10.472, 22.403], [8.664, 5.221, 19.809], [9.91, 5.174, 18.131], [9.446, 2.491, 17.936], [4.985, 9.847, 16.868], [3.656, 8.726, 21.92], [4.514, 3.449, 15.884], [10.01, 6.698, 20.171], [1.93, 7.248, 13.795], [2.241, 0.026, 20.28], [6.186, 8.723, 22.107], [5.074, 3.471, 22.4], [0.849, 10.237, 18.626], [7.478, 3.395, 20.151], [6.188, 1.72, 22.114], [2.758, 3.746, 19.505], [10.329, 6.972, 22.389], [3.27, 1.718, 19.843], [8.961, 6.975, 23.859], [6.517, 10.47, 23.925], [7.663, 8.723, 23.492], [8.914, 5.224, 21.906], [6.182, 4.25, 16.753], [1.263, 3.472, 23.927], [8.959, 10.474, 23.869], [3.66, 1.718, 21.92], [2.838, 9.632, 17.802], [3.386, 8.937, 19.83], [4.034, 1.723, 17.898], [7.665, 1.721, 23.496], [10.325, 10.474, 22.393], [3.708, 3.467, 23.876], [0.717, 0.814, 14.614], [0.458, 6.979, 18.376], [6.188, 5.223, 22.106], [6.518, 3.475, 23.922], [1.266, 6.969, 23.922], [7.872, 0.48, 17.054], [8.958, 3.473, 23.862], [0.826, 3.704, 18.56], [3.66, 5.218, 21.92], [3.979, 1.44, 13.52], [0.942, 1.723, 22.111], [6.519, 6.974, 23.92], [6.316, 2.667, 18.213], [0.236, 9.29, 14.747], [2.737, 1.355, 15.458], [6.396, 6.022, 15.885], [8.906, 1.999, 16.337], [10.129, 2.458, 15.216], [6.27, 3.07, 19.572], [5.929, 6.534, 19.036], [7.664, 3.117, 15.965], [6.787, 7.206, 16.415], [3.673, 9.531, 16.706], [1.108, 7.14, 16.365], [6.175, 7.563, 17.671], [7.73, 8.034, 15.946], [7.036, 5.166, 18.339], [3.239, 2.557, 16.574], [7.887, 2.206, 12.912], [3.2, 4.929, 18.887], [9.186, 6.866, 9.642], [9.955, 8.726, 17.857], [1.646, 8.115, 15.083], [7.192, 6.765, 20.102], [4.396, 3.207, 12.809], [4.483, 5.168, 18.426], [8.561, 0.472, 14.706]]}, "structure_after_r2SCAN": {"cell_angstrom": [10.5, 10.5, 29.0], "elements": "O O Si O Si O Si O O O O Si O Si O O Si O O O O O O Si O O O O Si O O O Si Si Si O O Si O O Si O Si O O Si Si O O Si O Si Si O Si Si O O O O O O O O O O O Si O O Si Si O O Hf Hf O O O Hf Hf O O O O Hf Hf O Hf O Hf Hf O O O O O O O Hf Hf O O O O O O O O O Hf Hf O O O Hf Hf O O Hf O Hf O O O O Hf O Hf Hf O Hf Hf O O O O O Hf O Hf O O O O O O V O B V O B B O O O O V O B O O V O O O O", "tags": "000011001110110101010000001100001000010110110011101011110100011001001010111221221112122122212111212211112111122112121222212221112221122212121221111111111111111111111111", "positions_angstrom": [[2.664, 7.051, 7.289], [5.564, 3.476, 7.761], [6.219, 0.589, 6.791], [2.446, 10.055, 8.701], [4.01, 4.25, 11.586], [6.054, 0.365, 10.197], [6.163, 3.412, 6.26], [1.375, 8.033, 5.257], [7.005, 10.254, 12.609], [6.61, 6.556, 9.849], [9.942, 8.411, 11.557], [8.824, 4.387, 7.078], [4.757, 5.726, 11.632], [7.26, 1.005, 13.649], [7.292, 1.156, 7.903], [0.354, 5.716, 11.151], [5.41, 6.345, 5.767], [4.049, 7.164, 9.604], [6.736, 7.254, 5.458], [8.364, 9.968, 9.974], [0.376, 8.959, 7.508], [8.032, 5.595, 7.758], [9.531, 3.603, 8.319], [0.558, 3.048, 8.341], [3.46, 4.846, 8.339], [6.916, 9.828, 6.056], [2.022, 5.921, 18.525], [7.218, 0.817, 19.538], [0.179, 8.973, 5.91], [4.008, 6.889, 5.073], [3.392, 2.081, 8.361], [5.607, 4.732, 5.443], [0.869, 4.17, 11.166], [7.649, 8.38, 6.248], [3.836, 6.4, 8.216], [9.908, 4.815, 5.938], [5.872, 1.86, 5.794], [9.68, 9.905, 10.934], [5.21, 6.528, 7.365], [0.356, 10.241, 9.904], [9.014, 2.142, 11.697], [7.77, 8.082, 7.859], [5.264, 6.961, 10.673], [1.174, 7.792, 9.699], [9.162, 8.438, 5.611], [3.307, 0.58, 7.739], [7.835, 6.786, 8.814], [9.707, 0.653, 12.011], [10.154, 3.296, 11.88], [0.934, 4.253, 5.832], [2.376, 4.328, 11.737], [4.21, 3.451, 8.625], [7.482, 0.775, 9.513], [4.421, 0.152, 12.206], [1.11, 9.221, 8.914], [5.75, 10.002, 11.57], [0.987, 2.714, 5.211], [4.499, 3.513, 10.22], [1.383, 4.032, 7.362], [1.86, 5.415, 5.199], [4.829, 0.07, 7.487], [1.106, 3.273, 9.821], [8.274, 2.022, 10.245], [2.594, 0.757, 6.284], [7.766, 3.491, 6.279], [1.896, 3.851, 16.682], [0.278, 0.039, 5.403], [2.464, 6.873, 5.669], [5.549, 8.394, 11.381], [0.528, 1.597, 7.592], [10.448, 7.168, 10.575], [1.073, 1.298, 6.062], [0.008, 0.717, 16.63], [1.44, 2.028, 18.601], [9.049, 9.703, 16.121], [2.338, 9.023, 23.422], [0.868, 9.026, 22.028], [5.854, 1.312, 14.371], [8.838, 9.034, 21.821], [2.34, 2.021, 23.421], [5.96, 0.869, 18.038], [1.541, 8.568, 19.324], [4.688, 0.346, 19.74], [1.192, 10.774, 23.842], [10.037, 0.502, 20.003], [2.339, 5.519, 23.419], [10.256, 3.772, 22.306], [10.064, 3.822, 20.14], [7.592, 5.524, 23.406], [3.637, 7.271, 23.792], [5.002, 7.273, 22.316], [8.726, 1.974, 19.777], [3.636, 10.772, 23.797], [5.05, 3.322, 20.156], [4.614, 7.556, 19.939], [1.951, 1.293, 13.134], [8.839, 2.023, 21.824], [3.161, 9.295, 15.422], [0.871, 5.521, 22.023], [5.0, 10.773, 22.318], [8.621, 5.501, 19.722], [9.871, 5.46, 18.052], [9.415, 2.777, 17.856], [4.95, 10.1, 16.838], [3.584, 9.027, 21.836], [4.494, 3.669, 15.827], [9.958, 6.991, 20.089], [1.909, 7.439, 13.736], [2.199, 0.312, 20.193], [6.114, 9.024, 22.022], [5.003, 3.772, 22.316], [0.81, 10.51, 18.549], [7.425, 3.685, 20.079], [6.116, 2.021, 22.029], [2.707, 4.016, 19.427], [10.257, 7.273, 22.304], [3.224, 2.004, 19.765], [8.889, 7.276, 23.774], [6.446, 10.771, 23.84], [7.591, 9.024, 23.408], [8.842, 5.525, 21.821], [6.178, 4.478, 16.656], [1.192, 3.773, 23.842], [8.887, 10.776, 23.784], [3.588, 2.02, 21.835], [2.772, 9.912, 17.703], [3.359, 9.226, 19.754], [4.003, 1.987, 17.824], [7.594, 2.022, 23.412], [10.254, 10.776, 22.309], [3.636, 3.768, 23.792], [0.684, 1.036, 14.534], [0.442, 7.254, 18.322], [6.116, 5.524, 22.022], [6.447, 3.776, 23.837], [1.194, 7.27, 23.837], [7.843, 0.727, 16.968], [8.887, 3.775, 23.777], [0.789, 3.98, 18.46], [3.588, 5.519, 21.835], [3.97, 1.508, 13.508], [0.87, 2.024, 22.027], [6.448, 7.275, 23.835], [6.271, 2.941, 18.151], [0.268, 9.512, 14.732], [2.69, 1.567, 15.419], [6.389, 6.253, 15.807], [8.908, 2.219, 16.269], [10.094, 2.678, 15.107], [6.217, 3.36, 19.502], [5.886, 6.784, 18.96], [7.639, 3.319, 15.891], [6.759, 7.439, 16.347], [3.642, 9.783, 16.64], [1.136, 7.365, 16.304], [6.134, 7.806, 17.587], [7.707, 8.277, 15.888], [6.991, 5.429, 18.258], [3.192, 2.805, 16.504], [7.846, 2.293, 12.811], [3.166, 5.203, 18.823], [9.183, 6.874, 9.652], [9.948, 8.984, 17.774], [1.671, 8.324, 15.023], [7.145, 7.031, 20.031], [4.411, 3.256, 12.793], [4.448, 5.442, 18.378], [8.572, 0.656, 14.628]]}, "run_times": ["melt and quench of 2 cells with the learned potential PET-MAD, 64 runs (168 atoms): 3,073 to 8,856 s each on 4 vCPUs (AMD EPYC, Intel Xeon).", "r²SCAN relaxation, 128 runs (168 atoms): 133 to 904 s each on 16 vCPUs (AMD EPYC, Intel Xeon).", "HSE06 single point, 4 runs (168 atoms): 426 to 1,150 s each on 16 vCPUs (AMD EPYC, Intel Xeon)."]}